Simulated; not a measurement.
{"material": "amorphous SiO₂/largely crystalline HfO₂ with an oxide layer of 75% Eu and 25% Rb", "family": "dipole layers between amorphous silica and largely crystalline hafnia", "design": {"dopant": "Rb", "codopant": "Eu", "share": 75}, "added_cations_1e14_per_cm2": {"Eu": 5.44, "Rb": 1.81}, "method": "Learned potentials made this structure. NEP89 quenched the two films, and PET-MAD relaxed them, and then, with every mass set to 25 u, melted the middle of the stack at 5000 K, held it at 3200 K for 4.5 ps, cooled it to 1400 K in 9 ps and then to 100 K, and relaxed it. r²SCAN in VASP at 420 eV (PAW, Γ point, dipole correction) then relaxed it for up to 12 steps, towards 0.12 eV/Å. Atoms tagged 0 stayed where the potentials put them, and those tagged 2 moved as one body. A threshold shift is the vacuum step of a blank, which is the same stack with a layer of HfO₂, less this stack's. The learned potential is poor for open 4f shells, so it melted Y in place of Eu, and only the DFT relaxation tells the two apart. There Eu is trivalent, with its 4f electrons held in the core, so their levels are left out of the gap. Our DFT code has no PAW file of Eu, Gd or Yb with 4f in the core, so VASP calculated these cells. The undoped ones are our DFT code's.", "check_against_measurements": "This method missed its check: for six elements, differences between mean shifts were 0.32 V off, where 0.25 was allowed and predicting no change gives 0.44. That supports a large change's direction, and not its size. The other quantities are unchecked. No measured shift was compared for Eu. No measured shift was compared for Rb.", "limits": "There is no silicon channel, gate metal or fixed charge, and the layer was put at the interface by hand. The potentials have no explicit long-range electrostatics. PET-MAD's energies favour large dipoles more than r²SCAN's do, so it probably exaggerates differences between layers. The slab's free faces can set its gap. The melt's height is fixed by an assumed volume for each oxide, which the added thickness mostly repeats.", "note": "This is one small glass. Its step scatters from glass to glass by 0.6 to 1.2 V, depending on the layer, so only the mean of many is a prediction. A state's shares are of its weight inside VASP's PAW spheres, and another division would give other shares.", "zero_of_the_shifts": "The blank only adds HfO₂ to HfO₂, which should shift nothing, yet its vacuum step lies 0.26 ± 0.05 V from that of the stack with no layer, for an unknown cause. So the zero of these shifts is unsure by about that much, and those from the blank were mostly more negative than the measured ones.", "threshold_shift_of_all_cells_V": {"mean": -0.809, "standard_error": 0.083, "cells": 127, "mean_from_the_stack_with_no_layer": -0.547}, "r2SCAN": {"vacuum_step_hafnia_less_silica_eV": -0.754, "slab_gap_eV": 4.289, "highest_filled_state_shares": {"O": 0.93, "Si": 0.0, "Hf": 0.06, "Eu": 0.01, "Rb": 0.0}, "lowest_empty_state_shares": {"O": 0.31, "Si": 0.13, "Hf": 0.21, "Eu": 0.33, "Rb": 0.01}, "threshold_shift_V": -1.249, "largest_force_left_eV_per_angstrom": 0.069, "dopants": {"Eu": {"effective_coordination_number": 5.07, "oxygen_bond_angstrom": 2.288, "share_of_its_oxygens_on_Si": 0.64, "share_of_its_oxygens_on_Hf": 0.5}, "Rb": {"effective_coordination_number": 7.13, "oxygen_bond_angstrom": 2.98, "share_of_its_oxygens_on_Si": 0.81, "share_of_its_oxygens_on_Hf": 0.38}}, "Si_O_Si_bridges": 40, "oxygens_on_one_Si": 16, "O_O_bonds": 0}, "structure_from_the_learned_potentials": {"cell_angstrom": [10.5, 10.5, 30.0], "elements": "O O Si O Si Si Si O O O O Si O O O O O O O Si O Si O Si O Si Si O O Si O Si O O O O O Si O O Si O Si Si O O Si O O O O Si Si O O O Si O Si O O O O O O O O Si O Si Si O Hf O O Hf O Hf O O Hf O Hf O O O O O Hf Hf O O Hf O O O O Hf O O Hf O O O O O O O Hf Hf O O O O Hf O Hf O Hf Hf O O Hf Hf Hf O O Hf O O Hf O Hf O O O O Hf O Hf O O O O Eu O Rb O O O Rb O Eu O Eu Eu Eu O O O O Eu", "tags": "011100011011011010010101011011011011110001000101111110110001100010011101221111111222212112211211212112111122122121222221122211212222211122112121111111111111111111", "positions_angstrom": [[1.367, 3.552, 9.178], [1.961, 4.465, 13.627], [6.928, 4.789, 9.741], [2.439, 2.965, 11.539], [2.68, 0.043, 7.383], [1.785, 3.06, 7.682], [7.221, 2.867, 6.067], [4.004, 5.154, 12.234], [9.192, 9.918, 11.1], [1.906, 1.447, 7.615], [6.24, 8.321, 14.0], [2.404, 8.418, 12.063], [5.672, 4.278, 8.77], [9.665, 3.928, 15.798], [1.564, 7.026, 12.452], [3.459, 10.0, 8.729], [5.25, 0.424, 14.441], [0.466, 3.497, 6.757], [2.461, 7.602, 8.709], [3.02, 1.47, 17.554], [6.526, 1.433, 5.666], [3.101, 8.25, 14.88], [8.234, 2.994, 7.419], [7.557, 9.686, 10.736], [9.153, 5.465, 6.689], [3.199, 3.876, 12.655], [7.522, 1.229, 12.655], [6.089, 9.77, 6.9], [6.871, 0.537, 11.364], [6.506, 9.794, 14.543], [8.081, 5.749, 9.008], [0.245, 10.222, 10.743], [10.397, 3.78, 11.261], [5.876, 3.805, 6.28], [8.525, 1.092, 17.525], [1.293, 9.569, 11.848], [6.374, 5.686, 10.905], [1.083, 2.865, 10.632], [10.291, 7.312, 8.002], [7.688, 7.738, 7.477], [4.943, 3.433, 7.59], [1.996, 9.042, 15.676], [8.811, 6.591, 7.81], [9.366, 3.856, 6.537], [3.839, 0.305, 6.235], [3.568, 8.285, 10.894], [5.399, 0.698, 6.632], [4.0, 2.892, 13.763], [8.466, 4.598, 12.913], [8.873, 2.037, 12.346], [2.825, 6.606, 14.709], [1.606, 6.039, 13.771], [8.84, 3.568, 11.747], [5.242, 8.067, 8.69], [7.843, 3.606, 10.448], [3.208, 2.645, 16.532], [3.756, 8.474, 9.261], [8.5, 3.417, 5.147], [6.584, 8.789, 8.067], [5.903, 2.698, 15.69], [3.376, 8.695, 13.335], [1.533, 9.385, 7.086], [3.312, 3.668, 7.38], [7.314, 9.8, 9.116], [8.467, 1.78, 21.066], [0.505, 9.265, 9.479], [5.182, 1.82, 7.822], [0.098, 5.245, 16.084], [7.009, 8.343, 11.345], [5.307, 2.057, 14.317], [1.046, 8.33, 8.265], [0.629, 1.285, 10.531], [8.422, 9.77, 23.318], [4.924, 0.706, 24.846], [4.877, 5.655, 17.236], [1.383, 0.472, 19.763], [9.752, 6.647, 19.714], [1.137, 5.869, 18.863], [10.039, 6.185, 17.281], [4.946, 6.881, 20.983], [10.351, 8.237, 20.74], [10.17, 5.638, 23.037], [1.418, 4.519, 23.322], [3.172, 0.382, 23.034], [3.171, 5.629, 23.028], [8.388, 9.269, 21.123], [10.172, 0.387, 23.026], [1.271, 4.431, 21.115], [2.954, 3.355, 20.654], [6.672, 7.105, 24.419], [1.42, 0.704, 24.847], [10.031, 4.118, 18.858], [3.131, 8.795, 17.555], [1.418, 3.146, 24.796], [6.507, 2.389, 13.238], [10.229, 9.651, 19.32], [4.917, 3.148, 24.8], [6.836, 3.097, 20.678], [3.17, 3.104, 22.84], [3.062, 4.916, 19.277], [6.509, 8.418, 20.538], [8.419, 5.958, 24.853], [10.23, 1.64, 19.35], [6.732, 4.371, 19.086], [4.37, 7.745, 18.799], [1.41, 9.57, 21.288], [10.171, 8.361, 22.84], [6.671, 8.359, 22.836], [5.063, 5.711, 19.259], [10.172, 7.108, 24.425], [4.922, 5.956, 24.842], [8.459, 4.337, 21.166], [10.172, 3.111, 22.839], [1.461, 1.933, 21.115], [3.172, 7.103, 24.415], [3.172, 8.355, 22.831], [10.173, 1.854, 24.42], [6.673, 0.386, 23.029], [6.672, 1.852, 24.424], [10.124, 3.104, 20.765], [6.942, 9.638, 18.977], [8.423, 0.704, 24.846], [1.421, 9.769, 23.318], [3.172, 1.852, 24.424], [8.375, 5.559, 18.554], [4.935, 9.53, 21.193], [8.421, 8.4, 24.792], [3.374, 8.224, 20.701], [4.921, 8.397, 24.79], [8.424, 3.146, 24.794], [4.921, 4.514, 23.321], [6.672, 5.634, 23.03], [8.422, 4.521, 23.324], [4.916, 3.983, 21.023], [1.801, 7.388, 17.846], [7.672, 5.631, 16.659], [1.424, 8.398, 24.791], [4.923, 9.768, 23.318], [1.626, 7.134, 20.484], [8.446, 0.413, 19.558], [1.424, 5.957, 24.848], [6.968, 6.888, 19.22], [6.666, 3.107, 22.843], [7.747, 0.112, 13.821], [7.5, 4.26, 14.865], [0.251, 6.116, 14.662], [9.324, 6.858, 11.438], [2.841, 9.666, 19.319], [1.482, 0.86, 17.551], [1.521, 4.776, 16.734], [9.905, 8.978, 16.502], [6.887, 9.54, 16.097], [6.278, 0.761, 17.389], [4.087, 0.276, 17.294], [10.247, 2.377, 17.324], [5.581, 6.781, 12.446], [3.692, 4.574, 15.872], [5.881, 5.66, 14.486], [3.079, 1.954, 19.149], [6.586, 1.627, 19.392], [4.329, 8.262, 15.916], [6.204, 7.146, 16.103]]}, "structure_after_r2SCAN": {"cell_angstrom": [10.5, 10.5, 30.0], "elements": "O O Si O Si Si Si O O O O Si O O O O O O O Si O Si O Si O Si Si O O Si O Si O O O O O Si O O Si O Si Si O O Si O O O O Si Si O O O Si O Si O O O O O O O O Si O Si Si O Hf O O Hf O Hf O O Hf O Hf O O O O O Hf Hf O O Hf O O O O Hf O O Hf O O O O O O O Hf Hf O O O O Hf O Hf O Hf Hf O O Hf Hf Hf O O Hf O O Hf O Hf O O O O Hf O Hf O O O O Eu O Rb O O O Rb O Eu O Eu Eu Eu O O O O Eu", "tags": "011100011011011010010101011011011011110001000101111110110001100010011101221111111222212112211211212112111122122121222221122211212222211122112121111111111111111111", "positions_angstrom": [[1.367, 3.552, 9.178], [1.789, 4.782, 13.676], [6.851, 4.89, 9.761], [2.244, 3.136, 11.631], [2.68, 0.043, 7.383], [1.785, 3.06, 7.682], [7.221, 2.867, 6.067], [3.845, 5.344, 12.255], [9.175, 10.019, 11.057], [1.906, 1.447, 7.615], [6.068, 8.591, 14.081], [2.373, 8.613, 12.054], [5.672, 4.278, 8.77], [9.496, 4.413, 15.795], [1.486, 7.26, 12.433], [3.459, 10.0, 8.729], [5.045, 0.679, 14.475], [0.466, 3.497, 6.757], [2.461, 7.602, 8.709], [2.793, 1.94, 17.664], [6.526, 1.433, 5.666], [2.935, 8.633, 14.908], [8.234, 2.994, 7.419], [7.542, 9.799, 10.742], [9.153, 5.465, 6.689], [2.993, 4.103, 12.708], [7.347, 1.425, 12.624], [6.089, 9.77, 6.9], [6.848, 0.676, 11.292], [6.315, 10.074, 14.602], [8.081, 5.749, 9.008], [0.217, 10.315, 10.681], [10.255, 3.887, 11.198], [5.876, 3.805, 6.28], [8.297, 1.574, 17.579], [1.302, 9.78, 11.791], [6.243, 5.871, 10.828], [0.967, 2.964, 10.639], [10.291, 7.312, 8.002], [7.688, 7.738, 7.477], [4.943, 3.433, 7.59], [1.816, 9.488, 15.625], [8.811, 6.591, 7.81], [9.366, 3.856, 6.537], [3.839, 0.305, 6.235], [3.547, 8.371, 10.903], [5.399, 0.698, 6.632], [3.78, 3.112, 13.797], [8.356, 4.815, 12.896], [8.73, 2.222, 12.434], [2.632, 6.984, 14.756], [1.447, 6.363, 13.811], [8.724, 3.726, 11.781], [5.242, 8.067, 8.69], [7.694, 3.703, 10.516], [3.055, 3.101, 16.645], [3.756, 8.474, 9.261], [8.5, 3.417, 5.147], [6.584, 8.789, 8.067], [5.76, 2.972, 15.609], [3.294, 8.954, 13.339], [1.533, 9.385, 7.086], [3.312, 3.668, 7.38], [7.314, 9.8, 9.116], [8.191, 2.346, 21.144], [0.505, 9.265, 9.479], [5.182, 1.82, 7.822], [-0.115, 5.742, 16.138], [6.994, 8.489, 11.423], [5.118, 2.301, 14.268], [1.046, 8.33, 8.265], [0.541, 1.387, 10.468], [8.129, 10.353, 23.361], [4.631, 1.288, 24.888], [4.629, 6.107, 17.36], [1.102, 1.011, 19.835], [9.477, 7.226, 19.746], [0.858, 6.426, 18.927], [9.748, 6.691, 17.292], [4.69, 7.453, 21.031], [10.071, 8.8, 20.793], [9.876, 6.221, 23.08], [1.125, 5.102, 23.365], [2.879, 0.965, 23.077], [2.877, 6.212, 23.07], [8.101, 9.841, 21.178], [9.879, 0.97, 23.069], [0.98, 4.988, 21.184], [2.662, 3.907, 20.72], [6.379, 7.688, 24.462], [1.127, 1.287, 24.89], [9.774, 4.672, 18.943], [2.859, 9.274, 17.589], [1.124, 3.729, 24.84], [6.25, 2.554, 13.1], [9.952, 10.209, 19.389], [4.624, 3.73, 24.843], [6.558, 3.635, 20.755], [2.877, 3.686, 22.883], [2.763, 5.471, 19.375], [6.222, 8.967, 20.584], [8.126, 6.541, 24.896], [9.952, 2.181, 19.446], [6.451, 4.938, 19.226], [4.04, 8.24, 18.858], [1.117, 10.137, 21.345], [9.878, 8.944, 22.883], [6.378, 8.942, 22.879], [4.777, 6.228, 19.362], [9.879, 7.691, 24.468], [4.628, 6.539, 24.885], [8.176, 4.898, 21.211], [9.879, 3.694, 22.882], [1.183, 2.498, 21.169], [2.879, 7.686, 24.458], [2.878, 8.938, 22.874], [9.88, 2.437, 24.463], [6.38, 0.969, 23.072], [6.379, 2.435, 24.467], [9.851, 3.662, 20.829], [6.667, 10.189, 19.063], [8.129, 1.287, 24.889], [1.128, 10.352, 23.361], [2.878, 2.435, 24.468], [8.112, 6.061, 18.673], [4.653, 10.084, 21.226], [8.128, 8.982, 24.835], [3.087, 8.783, 20.75], [4.627, 8.98, 24.832], [8.13, 3.729, 24.837], [4.628, 5.098, 23.364], [6.379, 6.217, 23.073], [8.129, 5.104, 23.367], [4.622, 4.536, 21.077], [1.466, 7.939, 17.886], [7.432, 5.879, 16.792], [1.13, 8.981, 24.834], [4.63, 10.352, 23.361], [1.337, 7.708, 20.53], [8.171, 0.97, 19.648], [1.13, 6.54, 24.891], [6.674, 7.455, 19.174], [6.373, 3.69, 22.886], [7.543, 0.358, 13.834], [7.338, 4.565, 14.922], [0.078, 6.533, 14.665], [9.292, 6.99, 11.43], [2.503, 10.153, 19.347], [1.248, 1.352, 17.632], [1.289, 5.28, 16.825], [9.708, 9.48, 16.559], [6.705, 9.903, 16.165], [6.039, 1.222, 17.402], [3.812, 0.708, 17.379], [10.037, 2.865, 17.355], [5.457, 6.991, 12.469], [3.55, 5.018, 15.886], [5.649, 5.951, 14.594], [2.83, 2.46, 19.244], [6.372, 2.196, 19.424], [4.109, 8.651, 16.003], [6.042, 7.532, 16.272]]}, "run_times": ["melt and quench of 2 cells with the learned potential PET-MAD, 64 runs (162 atoms): 2,958 to 5,435 s each on 4 vCPUs (AMD EPYC, Intel Xeon).", "r²SCAN relaxation in VASP, 127 runs (162 atoms): 1,085 to 6,194 s each on 16 vCPUs (AMD EPYC, Intel Xeon).", "HSE06 single point in VASP, 4 runs (162 atoms): 1,265 to 1,934 s each on 16 vCPUs (AMD EPYC, Intel Xeon)."]}